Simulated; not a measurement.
{"formula": "ScInGe", "space_group": "Cmcm", "property": "electric field gradients and quadrupole couplings", "method": {"name": "r²SCAN", "program": "dft", "known_error": "In our tests on 74 crystals, 83 quadrupole couplings of various elements lay typically 10% from the measured ones, and within 25% four times in five, though small ones can be far off."}, "notes": ["The gradients are for atoms at rest. Vzz is the tensor's principal value of largest size. A coupling is the size of eQVzz/h, for the isotope's tabulated quadrupole moment Q (Stone, IAEA, INDC(NDS)-0833, 2021).", "Spin–orbit coupling is left out, which can move the gradients at and beside In. In our tests it moved some heavy elements' by next to nothing, and Bi's in Bi₂Se₃ by over half."], "caution": "Some of these results are doubtful; see the notes after them.", "values": {"sites": {"Sc": {"Vzz_1e21_V_per_m2": 1.29, "asymmetry": 0.55, "isotope": "45Sc", "quadrupole_coupling_size_MHz": 6.88, "highest_NQR_line_MHz": 1.43}, "In": {"Vzz_1e21_V_per_m2": -9.78, "asymmetry": 0.65, "Vzz_axis": "at 46° to its shortest bond (to In)", "isotope": "115In", "quadrupole_coupling_size_MHz": 183, "highest_NQR_line_MHz": 29.4}, "Ge": {"Vzz_1e21_V_per_m2": -5.32, "asymmetry": 0.13, "isotope": "73Ge", "quadrupole_coupling_size_MHz": 25.2, "highest_NQR_line_MHz": 4.19}}}, "structure": {"cell": {"a": 4.173, "b": 10.431, "c": 5.734}, "sites": [["Sc", "4c", 0, 0.3206, 0.25], ["In", "4a", 0, 0, 0], ["Ge", "4c", 0, 0.6428, 0.25]], "relaxed_in": "r²SCAN", "starting_structure": "a guess, made by putting other elements into a known structure and scaling its cell"}, "ground_state": {"method": "r²SCAN", "program": "dft", "energy_above_hull_meV_per_atom": 133, "magnetic_order": "none"}, "notes_on_the_results": {"notes": ["By Löwdin's projections, In's p orbital along the axis of Vzz holds 0.85 electrons, and the two across it 0.64 each on average. These counts move charge from anions to cations, so they compare only between sites with like neighbours, and to about 0.03 electron. In our tests such counts followed large changes of a gradient, but not always those of about 10%.", "At Sc and Ge, a coarser mesh of k-points may change the gradient by up to a quarter, or by 0.04 × 10²¹ V/m² where it is small."]}, "run_times": {"this_property": ["r²SCAN single point with electric field gradients (6 atoms, 3,240 k-points): 8 s on 16 vCPUs (AMD EPYC).", "r²SCAN single point with electric field gradients (6 atoms, 1,536 k-points): 18 s on 4 vCPUs (AMD EPYC).", "r²SCAN single point (6 atoms, 756 k-points): 14 s on 4 vCPUs (AMD EPYC).", "Together these used 4.3 vCPU-minutes."]}}